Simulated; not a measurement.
{"step": "Al(CH2CHCH2)(CH3)* → Al(CH2CHCH2)* + CH3*", "face": "NiAl(100)", "about": "Part of a network of reactions for the thermal atomic layer deposition of NiAl on itself. The slab was cut from the crystal at rev-vdW-DF2's lattice (a = 2.881 Å), and is 8.6 Å thick, with its lowest 57% of atoms held and Al outermost. In rev-vdW-DF2 its surface energy is 26% above that of the lowest face that was tried, (110), at chemical potentials midway between those of the film's equilibria with its two neighbouring solids. In rev-vdW-DF2's tests of this slab with Cl, CO and an adatom, a finer k-mesh than the energies' moved an energy of adsorption by up to 0.02 eV (1.4%), a wider cell (where the site was the same) by 0.007 eV (0.4%), and more held layers by 0.03 eV (1.9%), where the percentages are of those energies' mean size.", "method": "Plane-wave PAW DFT in our DFT code. rev-vdW-DF2 made the structures and vibrations, from starts that learned potentials proposed, and r²SCAN+rVV10, optB88-vdW and RPBE are single points on those structures. optB88-vdW is close kin to rev-vdW-DF2, so their agreement shows little, and RPBE has no dispersion, so it binds large fragments too weakly. A star marks what is adsorbed. Each fragment is alone in its cell on a clean face, where a film that grows is crowded and rough. Energies are electronic, with no zero-point energy unless they say so. The slab is Al48Ni36, with its lowest 48 atoms held, in a cell of 1.00 nm² by 25 Å, with a dipole correction. Its k-mesh is 2×2 shifted for structures and 3×3 shifted for energies, which are extrapolated from a Gaussian smearing of 0.2 eV. Each energy had a search for lower electronic states. rev-vdW-DF2's also tested for a magnet, and the other methods have spin only where it found one. Wavenumbers are with the slab held still, so by the reduced mass the stretch of a bond to one of its atoms is too low, by up to about half where that atom is much the lighter. Reactants and products are each at their lowest found, and apart, from runs that aren't among those timed here. Atoms count as bonded within 1.22 times the sum of their covalent radii plus 0.1 Å, and hollows of different stacking aren't told apart.", "search": "The learned potential PET-MAD began 18 scans and 40 guesses with the bonds half made, and refined the lowest, which it also tried at 24 other places. Another learned potential climbed from 32 copies of the lowest tops. DFT tried 2 of the lowest paths, and a lower one may exist. Moves between sites and conformers are taken to be faster than the step. One calculator jumped between all these structures, which is the likely cause of any warning on its trajectory's energy.", "known_errors": ["Against 15 barriers of small molecules on Ru, Rh, Ir and NiAl, derived from measurements (three are those of functionals that match molecular beams, one of them RPBE), the mean absolute error was 0.41 eV (46% of the mean size) in rev-vdW-DF2, 0.50 (55%) in r²SCAN+rVV10, 0.35 (39%) in optB88-vdW and 0.16 (18%) in RPBE. On average rev-vdW-DF2 put the 7 from the gas 0.56 eV (77%) too low, the 5 splittings on the surface 0.29 eV (31%) too low and the 3 recombinations 0.28 eV (22%) too high. In rev-vdW-DF2, 29 differences between them of over 0.2 eV (0.87 on average) were 58% off, and 86% had the right sign. So rev-vdW-DF2 missed our pass mark (0.2 eV and 25%, with differences under 50% off and 85% right in sign). RPBE met it. Trends between faces are barely tested. No measured case had a halogen, a precursor or a large ligand, or was on Mo or a silicide.", "In all 26 whole reactions that were checked against tabulated enthalpies (of metal halides, carbonyls and RuO₄), all four methods put the way from the gaseous precursor to the film too far uphill, by a mean 1.6 to 1.9 eV a molecule (47% to 57% of the mean size). Their spread doesn't show this error, and how it's shared among the steps is unknown.", "A random 162 steps were searched again on PET-MAD alone, about three times as hard and from another seed. In rev-vdW-DF2 its top was over 0.1 eV lower (about 14% of a typical barrier) in 24, and that much higher in 11. Only 10 of the lower ones were converged saddles that lead to the products, and those were at most 0.5 eV lower.", "As a test of the program alone, VASP made r²SCAN+rVV10 single points on the same structures for 1099 steps of smaller fragments without spin. Its barriers differed from our DFT code's by a mean 0.004 eV (0.6% of their mean size), and by at most 0.03."], "outcome": "The top is a saddle that was converged on DFT's forces, with a negative curvature along its mode. DFT relaxations from its two sides gave the structures before and after it. Those could stop at 0.05 eV/Å, so either may be a shelf and no true minimum.", "top_above_the_reactants_eV": {"rev-vdW-DF2": 0.39, "r²SCAN+rVV10": 0.23, "optB88-vdW": 0.49, "RPBE": 0.51, "range": "0.28 eV, 69% of their mean size (0.26 eV without RPBE)"}, "reaction_energy_eV": {"rev-vdW-DF2": -0.45, "r²SCAN+rVV10": -0.62, "optB88-vdW": -0.38, "RPBE": -0.25, "range": "0.37 eV, 87% of their mean size (0.24 eV without RPBE)", "signs": "agree"}, "rates": {"about": "By transition-state theory, at kT/h over the highest in free energy of the top and the two sides, with no tunnelling, diffusion or count of equivalent paths. Where two fragments meet, a constant is per site, and is to be multiplied by both coverages. The adsorbate's atoms vibrate harmonically on a rigid slab, with imaginary modes and those under 50 cm⁻¹ raised to that, which understates the entropy of what is loosely bound.", "°C": [200, 300, 400], "forward": {"rev-vdW-DF2_zero_point_change_to_the_top_eV": -0.03, "rev-vdW-DF2_prefactor_over_the_top_at_300_°C_per_s": "9.1e+11", "log10_rate_constant_per_s": {"rev-vdW-DF2": [8.1, 8.8, 9.3], "r²SCAN+rVV10": [9.8, 10.2, 10.5], "optB88-vdW": [7.1, 8.0, 8.6], "RPBE": [6.9, 7.8, 8.4], "range": [2.9, 2.4, 2.1], "range_without_RPBE": [2.7, 2.2, 1.9]}}, "backward": {"rev-vdW-DF2_zero_point_change_to_the_top_eV": -0.01, "rev-vdW-DF2_prefactor_over_the_top_at_300_°C_per_s": "2.0e+12", "log10_rate_constant_per_s": {"rev-vdW-DF2": [3.5, 5.1, 6.2], "r²SCAN+rVV10": [3.4, 5.0, 6.1], "optB88-vdW": [3.2, 4.8, 6.0], "RPBE": [4.4, 5.8, 6.8], "range": [1.2, 1.0, 0.8], "range_without_RPBE": [0.3, 0.3, 0.2]}}}, "in_rev-vdW-DF2": {"apart": {"Al(CH2CHCH2)(CH3)*": "Al to 2 Al; C to 1 Al (×2)", "Al(CH2CHCH2)*": "Al to 4 Al; C to 1 Al (×3)", "CH3*": "C to 1 Al"}, "along_the_path": {"before": {"eV_against_the_top_on_the_structures_mesh": -0.3, "parting_Al1–C10_Å": 2.25, "bonded": "Al to 4 Al; C to 1 Al (×3)"}, "top": {"eV_against_the_top_on_the_structures_mesh": 0.0, "parting_Al1–C10_Å": 3.49, "bonded": "Al to 4 Al; C to 1 Al (×2); C to 2 Al"}, "after": {"eV_against_the_top_on_the_structures_mesh": -0.62, "parting_Al1–C10_Å": 4.37, "bonded": "Al to 4 Al; C to 1 Al (×3)"}}, "at_the_top": {"bonds_to_the_slab_Å": {"Al1–Al(s)": [2.64, 2.7, 2.7, 2.94], "C5–Al(s)": [2.2], "C7–Al(s)": [2.04], "C10–Al(s)": [2.21, 2.27]}, "own_bonds_Å": {"Al1–C2": 1.97, "Al1–C5": 2.33, "C2–C5": 1.53, "C5–C7": 1.53}, "bader_charge_e": -2.01, "bader_charges_e": {"Al1": 0.81, "C2": -0.62, "C5": -0.7, "C7": -0.63, "C10": -0.84}, "work_function_eV": {"clean": 4.22, "with_it": 4.04}, "largest_move_of_a_slab_atom_Å": 0.18, "wavenumbers_cm-1": "54i 99 136 144 154 171 205 230 235 305 345 365 452 522 581 590 604 625 804 895 934 984 1014 1053 1153 1188 1235 1332 1357 1377 1379 2741 2841 2874 2913 2920 2983 3003 3052", "structure_Å": "Al1 0.00 0.00 1.90; C2 -1.29 -0.40 3.33; H3 -1.08 -1.29 3.94; H4 -1.58 0.45 3.96; C5 -2.22 -0.67 2.15; H6 -3.02 0.10 2.13; C7 -2.81 -2.08 2.05; H8 -3.64 -2.19 2.79; H9 -2.04 -2.81 2.36; C10 3.49 -0.21 1.82; H11 4.56 -0.49 2.00; H12 3.47 0.79 2.30; H13 2.89 -0.93 2.40; Al(s) -1.84 -0.26 0.02; Al(s) -0.17 2.05 0.16; Al(s) 2.27 0.42 0.08; Al(s) 0.59 -1.88 0.05; Al(s) -3.38 -2.61 0.17; Al(s) 4.50 -0.97 -0.06"}}, "run_times": ["a search for a fragment's poses with the learned potential PET-MAD (97 atoms): 927 s on 16 vCPUs (AMD EPYC).", "a search for a step's saddles with the learned potential PET-MAD (97 atoms): 1,352 s on 16 vCPUs (Intel Xeon).", "rev-vdW-DF2 search for a saddle and its ends in our DFT code, with the learned potential PET-MAD choosing the steps, 2 runs (97 atoms): 701 to 875 s each on 16 vCPUs (Intel Xeon).", "rev-vdW-DF2 relaxation of a slab in our DFT code (84 atoms): 53 s on 16 vCPUs (Intel Xeon).", "rev-vdW-DF2 single point on a slab in our DFT code, with a search for lower electronic states, 3 runs (84 to 97 atoms): 25 to 516 s each on 16 vCPUs (AMD EPYC, Intel Xeon).", "r²SCAN+rVV10 single point on a slab in our DFT code, with a search for lower electronic states, 2 runs (84 to 97 atoms): 153 to 214 s each on 16 vCPUs (AMD EPYC, Intel Xeon).", "optB88-vdW single point on a slab in our DFT code, with a search for lower electronic states, 2 runs (84 to 97 atoms): 37 to 136 s each on 16 vCPUs (AMD EPYC, Intel Xeon).", "RPBE single point on a slab in our DFT code, with a search for lower electronic states, 2 runs (84 to 97 atoms): 51 to 58 s each on 16 vCPUs (Intel Xeon).", "searches for saddles and their ends with a learned potential, and not DFT (97 atoms): 9 s on one shared H100.", "rev-vdW-DF2 force constants of an adsorbate by finite differences in our DFT code, 3 runs (97 atoms): 404 to 717 s each on 16 vCPUs (Intel Xeon)."]}